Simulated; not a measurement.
{"formula": "Na2MgCuH5", "space_group": "Cmc2_1", "property": "band gap", "method": {"name": "HSE06, without phonons or spin–orbit coupling, but for the values that name the coupling", "program": "dft", "known_error": "In our tests on 80 compounds of Cu or Ag, HSE06 missed the measured gap by 0.35 eV on average, and was usually too narrow."}, "notes": ["HSE06's band edges were sought on its k-mesh, at points where the ground state's bands lie at or near their edges, and where its own levels pointed to a narrower gap. So a place that symmetry doesn't fix is usually taken from those bands, and is only rough.", "Coordinates of k are in the reciprocal axes of the conventional cell."], "values": {"band_gap_eV": 3.75, "gap_type": "indirect", "valence_top_at": "near k = (0.28, 1, 0)", "conduction_bottom_at": "near k = (0.44, 0, 0.33)", "least_direct_gap_eV": 4.12, "least_direct_gap_at": "near k = (0.38, 0.08, 0.06)", "band_gap_with_spin_orbit_eV": 3.7}, "structure": {"cell": {"a": 3.021, "b": 13.45, "c": 10.112}, "sites": [["Na", "4a", 0, 0.0957, 0], ["Na", "4a", 0, 0.1274, 0.3204], ["Mg", "4a", 0, 0.1956, 0.6239], ["Cu", "4a", 0, 0.4387, 0.2502], ["H", "4a", 0, 0.0413, 0.664], ["H", "4a", 0, 0.2999, 0.9939], ["H", "4a", 0, 0.3176, 0.2615], ["H", "4a", 0, 0.3339, 0.649], ["H", "4a", 0, 0.4984, 0.8832]], "relaxed_in": "r²SCAN", "starting_structure": "a calculated one from the Alexandria database"}, "ground_state": {"method": "r²SCAN", "program": "dft", "energy_above_hull_meV_per_atom": 34, "band_gap_eV": 2.75, "magnetic_order": "none"}, "notes_on_the_results": {"notes": ["The gap with spin–orbit coupling is HSE06's, less the 0.05 eV that the coupling takes from the gap in r²SCAN on this structure."]}, "run_times": {"this_property": ["HSE06 single point with band energies (18 atoms, 81 k-points, bands at 7 k-points): 17 s on 16 vCPUs (AMD EPYC).", "r²SCAN+SOC single point with band energies (18 atoms, 81 k-points, with a search for the band edges over many further k-points): 28 s on 16 vCPUs (Intel Xeon).", "Together these used 12 vCPU-minutes.", "Of these, the runs added for a study of the band edges with spin–orbit coupling (methods run: r²SCAN+SOC) used 7.5 vCPU-minutes.", "A calculation may also rest on runs that weren't added for it."]}}